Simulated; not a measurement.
{"formula": "Sr5Ge2Te2", "space_group": "Cmce", "property": "spin–orbit splittings at the band edges", "method": {"name": "r²SCAN with spin–orbit coupling", "program": "dft", "known_error": "In our tests on 11 semiconductors with no atom heavier than tellurium, r²SCAN's split-off energies were typically 5% under the measured ones (in Carrier and Wei, arXiv:cond-mat/0403409), while its gaps are usually too narrow, and its spin splittings have had only one test against measurement (Sakano et al., arXiv:1205.3005)."}, "notes": ["The bands, and so the gap, were made self-consistent with spin–orbit coupling, with no atom moved.", "The crystal has an inversion, which with time reversal keeps every level twofold, so no band's spins are split.", "Coordinates of k are in the reciprocal axes of the conventional cell.", "The remaining notes are on the crystal's structure and ground state.", "Without spin–orbit coupling, a narrow gap in r²SCAN+rVV10 of a compound of Sb, Te, Hg or Tl can be too wide as well as too narrow."], "values": {"r²SCAN_gap_without_the_coupling_eV": 1.08, "r²SCAN_gap_with_the_coupling_eV": 1.08, "valence_top_at": "zone-boundary point k = (0.5, 0.5, 0.5)", "conduction_bottom_at": "near k = (0, 0.58, 0.42)", "valence_spin_splitting_meV": 0, "valence_spin_splitting_coefficient_α_eV_Å": 0, "conduction_spin_splitting_meV": 0, "conduction_spin_splitting_coefficient_α_eV_Å": 0}, "structure": {"cell": {"a": 16.608, "b": 8.407, "c": 8.417}, "sites": [["Sr", "4a", 0, 0, 0], ["Sr", "16g", 0.1302, 0.17, 0.3315], ["Ge", "8f", 0, 0.1153, 0.6149], ["Te", "8d", 0.2053, 0, 0]], "relaxed_in": "r²SCAN+rVV10", "starting_structure": "a guess, made by putting other elements into another crystal's structure, and relaxing or resizing it with learned potentials"}, "ground_state": {"method": "r²SCAN+rVV10", "program": "dft", "energy_above_hull_meV_per_atom": 0, "magnetic_order": "none"}, "notes_on_the_results": {"notes": ["Without the coupling, neither edge is a threefold level that lies clear of the other bands, so no split-off energy is given."]}, "run_times": {"this_property": ["r²SCAN single point (18 atoms, 3×3×3 k-mesh): 23 s on 4 vCPUs (Intel Xeon).", "r²SCAN single point (18 atoms, 90 k-points): 8 s on 16 vCPUs (AMD EPYC).", "r²SCAN single point with band energies, 3 runs (18 atoms, 3×3×3 k-mesh): from 16 s (bands at 47 k-points) to 21 s (bands at 40 k-points) on 16 vCPUs (AMD EPYC), summing to 53 s.", "r²SCAN single point with band energies (18 atoms, 3×3×3 k-mesh, bands at 11 k-points): 25 s on 4 vCPUs (AMD EPYC).", "r²SCAN+SOC single point with band energies (18 atoms, 3×3×3 k-mesh, with a search for the band edges over many further k-points): 24 s on 16 vCPUs (AMD EPYC).", "Together these used 26 vCPU-minutes."]}}